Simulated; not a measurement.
{"title": "HBr turning OH into H₂O, on bare monoclinic WO₃(001) (after 1 HBr)", "sort": "an anion's removal by an acid", "process": "chemical etching, by neutral molecules or atoms in a vacuum, with no ions, light or solvent", "equation": "*W + *OH + HBr(g) → *W–Br + H₂O(g)", "notation": "A star marks an atom that is bound to the rest of the solid, a dot a dangling bond, and (g) one molecule or atom in the gas. A cation is written with every halogen that touches it, shared ones included, and without its other anions, so that isn't its valence.", "surface": "bare monoclinic WO₃(001). The surface had already been through *W + *O + HBr(g) → *W–Br + *O–H. Each earlier step gave the lowest such product that a search found, whatever its barrier.", "molecules": ["HBr, hydrogen bromide"], "series": [{"series": "A molecule parts over two of the surface's atoms (the etchant: HBr; the proton's relay: none; the earlier steps: 1 × HBr on one anion; the atoms to which its halves are drawn: a cation and OH)", "what_changes": "the surface and its site", "here": "bare monoclinic WO₃(001); W and OH"}, {"series": "A molecule parts over two of the surface's atoms (the etchant: HX; the proton's relay: none; the surface: bare monoclinic WO₃(001); the earlier steps: 1 × HX on one O; the atoms to which its halves are drawn: W and OH)", "what_changes": "the halogen X", "here": "Br"}], "method": {"slab": "The slab was cut from the bulk crystal, with 4 layers of octahedra, of which the lowest 2 are held. Half of the outer W keep their upright O. Its back is bare and relaxed. For this record DFT relaxed all but the 64 held atoms of the slab's 130 (W₃₂HO₉₆Br), in a periodic cell of 10.42 by 10.42 Å at 90° (1.08 nm²) that is 30 Å high.", "dft": "Plane-wave PAW DFT, with a cutoff of 540 eV (around which the plane waves fade out), a 2×2 mesh of k-points shifted from Γ by 0.5 and 0.5 of a step, Gaussian smearing of 0.01 eV and a dipole correction. Each gas is one molecule in a box, at the same cutoff. Structures were converged on r²SCAN+rVV10's own forces, to 0.03 eV/Å unless a doubt says otherwise, by our optimiser, in which a learned potential only chooses the next point. Each energy is then a single point with a search for lower electronic states, magnetic ones included. The values in HSE06-D3(BJ), rev-vdW-DF2 and RPBE are such single points on r²SCAN+rVV10's structures, and not those methods' own minima or saddles. RPBE has no dispersion term, so can put a state that dispersion binds, as it does a large adsorbed molecule, far too high.", "search": "Paths were searched with the potential PET-MAD (PET-MAD-S 1.6, learned from r²SCAN without spin), with D3(BJ) added. From 4 choices of reacting atoms it relaxed 112 poses with the bonds half made, tried to climb from 16 of them to saddles, and drove the bonds from 10 other starts, and found 15 paths, repeats included. The choices were of these sorts: over two bonded atoms; over two atoms that aren't bonded. 6 of the lowest paths were then tried in DFT. The record gives one that runs downhill from the gas if there is one, and otherwise the lowest, preferring those without side reactions. A lower path, or another reaction altogether, may exist. Any barrier between the gas and the path's start wasn't searched for in DFT. Beside those counts, a second search from 40 new starts, with another learned potential, offered DFT two further paths. The path that is given came from it. The lowest product was also sought by a second search, from new starts.", "zero_point_terms": "They are harmonic, from the vibrations of 15 atoms at and around the reacting bonds, with all the others held.", "warnings": "The optimiser's points go through the program's interface for dynamics, which can warn of a trajectory's energy whenever the search jumps to an unrelated structure. A real change of electronic state at a given structure shows against its single point, and is then listed as a doubt."}, "known_errors": ["This sort of step hasn't been checked against measurements. Where 17 saddles from the same search were set against experiments, mostly for small molecules on silicon and metals, r²SCAN+rVV10's energy from the gas was off by 0.38 eV on average (70% of their mean size), and too low in 16.", "In a random 44 steps with a whole barrier, a harder search from another seed moved that by a mean 0.04 eV (3%), and lowered no highest saddle by over 0.05 eV, but in two it found only a barrier 0.3 or 0.5 eV (5 or 48%) higher. Of eight with a partial or stray path, it lowered one by 1.05 eV (75% of those barriers' mean). Of 11 with no barrier, it gave a saddle in one. ", "Energies are electronic ones, extrapolated to no smearing, with no zero-point, thermal or entropy terms and no spin–orbit coupling. They hold for this slab and coverage, and the slab's size wasn't varied for this case.", "A surface that earlier steps prepared may not be in its lowest form. "], "doubts": ["The crystal's relaxed lattice is up to 2.5% from the measured one (Acta Cryst. B 25, 1420), and the slab's W planes lie 3 to 4% further apart than in that relaxed crystal.", "Some of these results are doubtful; see the notes after them."], "reacting_bonds": {"mechanism_searched": "The molecule's Br goes to W. Its H goes to OH, which leaves as H₂O.", "site_and_mechanism": "over two atoms that aren't bonded", "bonds_to_form": ["W107–Br131", "O125–H132"], "bonds_to_break": ["Br131–H132"], "bonds_free_to_break_or_stay": ["O125–W118"]}, "outcome": "No barrier was found along this path. DFT followed it downhill to the reacted state. It starts 0.60 eV below the reactants apart, with the gas's nearest atom 1.6 Å from one of the surface's. That took a rough scan of the bonds' lengths out of a shallow minimum, which rose by no more than 0.01 eV. The step's largest rise is from the path's end to the products apart. Once what leaves is taken away, Br129 moves by 3.0 Å and bonds to W118. No path with both motions was calculated, and one may rise higher.", "values": [{"quantity": "barrier from the path's start to its end", "definition": "No saddle was found, in r²SCAN+rVV10. The other methods didn't test that.", "eV": {"r²SCAN+rVV10": 0.0}}, {"quantity": "largest rise", "definition": "Each method's own largest rise from one state to a later one, between the reactants and the products, among the states that it calculated. In r²SCAN+rVV10 it's from the path's end to the products apart. In r²SCAN+rVV10 its surface after the step lies 0.16 eV above the lowest product found, so a better way to the gas may need up to that much less.", "eV": {"r²SCAN+rVV10": 1.22, "HSE06-D3(BJ)": 0.96, "rev-vdW-DF2": 1.02, "RPBE": 0.47}, "agreement": "The slab's 3 methods with dispersion span 0.26 eV, or 21% of r²SCAN+rVV10's value.", "zero_point_term_to_add_eV": {"r²SCAN+rVV10": -0.08}}, {"quantity": "adsorption energy", "definition": "The energy of the path's start less that of the reactants apart. It's negative where the gas binds, before it reacts. Only places near the reacting sites were searched.", "eV": {"r²SCAN+rVV10": -0.6, "HSE06-D3(BJ)": -0.59, "rev-vdW-DF2": -0.5, "RPBE": 0.18}, "agreement": "The slab's 3 methods with dispersion agree on the sign, and span 0.10 eV, or 17% of r²SCAN+rVV10's value. RPBE, without dispersion, has the opposite sign to r²SCAN+rVV10.", "zero_point_term_to_add_eV": {"r²SCAN+rVV10": 0.05}}, {"quantity": "reaction energy", "definition": "The energy of the products apart less that of the reactants apart. It's negative where the step releases energy. The surface after was relaxed from this path's end, and may not be in its lowest form.", "eV": {"r²SCAN+rVV10": 0.41, "HSE06-D3(BJ)": 0.27, "rev-vdW-DF2": 0.38, "RPBE": 0.47}, "agreement": "The slab's 3 methods with dispersion agree on the sign, and span 0.14 eV, or 34% of r²SCAN+rVV10's value. RPBE, without dispersion, has the same sign as r²SCAN+rVV10.", "zero_point_term_to_add_eV": {"r²SCAN+rVV10": 0.09}}, {"quantity": "reaction energy to the lowest product found", "definition": "The same equation's energy, to the lowest product of a separate search over sites and conformers, which a learned potential proposed and DFT relaxed. No path to that product was calculated. This case's series take this value. Its route or site: over two atoms that aren't bonded. In it W108 is bonded to O96, O102, O122, O106, O124 and Br131; W118 is bonded to O124, O104, O119, O101, O100 and Br129; Br131 is bonded to W108. The lowest product also has W118–Br129 formed, and W109–Br129 parted, which its energy includes.", "eV": {"r²SCAN+rVV10": 0.25, "HSE06-D3(BJ)": 0.12, "rev-vdW-DF2": 0.23, "RPBE": 0.34}, "agreement": "The slab's 3 methods with dispersion agree on the sign, and span 0.13 eV, or 52% of r²SCAN+rVV10's value. RPBE, without dispersion, has the same sign as r²SCAN+rVV10."}, {"quantity": "reaction energy before anything leaves", "definition": "The energy of the path's end less that of the reactants apart.", "eV": {"r²SCAN+rVV10": -0.81, "HSE06-D3(BJ)": -0.69, "rev-vdW-DF2": -0.64, "RPBE": 0.17}, "agreement": "The slab's 3 methods with dispersion agree on the sign, and span 0.17 eV, or 21% of r²SCAN+rVV10's value. RPBE, without dispersion, has the opposite sign to r²SCAN+rVV10.", "zero_point_term_to_add_eV": {"r²SCAN+rVV10": 0.17}}, {"quantity": "desorption energy of what leaves", "definition": "The energy of the products apart less that of the path's end. It includes the surface's relaxation afterwards, and no barrier to it was searched for. In r²SCAN+rVV10 its surface after the step lies 0.16 eV above the lowest product found, so a better way to the gas may need up to that much less.", "eV": {"r²SCAN+rVV10": 1.22, "HSE06-D3(BJ)": 0.96, "rev-vdW-DF2": 1.02, "RPBE": 0.3}, "agreement": "The slab's 3 methods with dispersion agree on the sign, and span 0.26 eV, or 21% of r²SCAN+rVV10's value. RPBE, without dispersion, has the same sign as r²SCAN+rVV10.", "zero_point_term_to_add_eV": {"r²SCAN+rVV10": -0.08}}], "notes": ["HSE06-D3(BJ)'s values are less sure, since the program warned of the surface before the step, the path's start, the path's end and the surface after the step (dispersion reference change).", "D3's coefficients for W switch near these structures, by a step of about 0.15 eV for each such atom, so HSE06-D3(BJ)'s values, and any that build on them, are less sure."], "states": {"about": "All of these are r²SCAN+rVV10's, unless a key names another method. An atom's number is its place in the cell, and a bonded neighbour is any atom within about 1.3 times the sum of the covalent radii, which at a saddle can be a mere contact. Energies count from the surface before the step, with any arriving gas far away. Stiff vibrations are the harmonic ones above 1300 cm⁻¹, of the atoms around the reacting bonds alone. A slab's gap and edges are those of the whole thin slab at its k-points, surface states and underside included, so they aren't the material's own. Those points omit Γ, so they can overstate even the slab's gap, and serve only to compare states. Where a molecule has no bound empty level, its LUMO is a state of its box. The dipole is the whole cell's, and is positive where its positive end is on top.", "in_order": [{"state": "the surface before the step", "is": "a minimum", "lengths_Å": {"O125–W118": 1.81}, "stiff_vibrations_per_cm": [2621], "bonded_neighbours_Å": {"W107": "O95 1.73, O101 1.83, O121 1.85, O105 1.92, O123 1.94", "W118": "O104 1.80, O125 1.81, O124 1.84, O119 1.96, O101 2.00, O100 2.13", "O125": "H130 1.03, W118 1.81"}, "bader_charges_e": {"W107": 3.12, "W118": 3.18, "O125": -1.05}, "gap_eV": {"r²SCAN+rVV10": 1.06, "HSE06-D3(BJ)": 1.71}, "band_edges_from_the_vacuum_eV": {"r²SCAN+rVV10": {"highest_filled": -7.59, "lowest_empty": -6.52}, "HSE06-D3(BJ)": {"highest_filled": -8.11, "lowest_empty": -6.4}}, "dipole_e_Å": -0.14}, {"state": "the arriving gas", "is": "a molecule of HBr", "lengths_Å": {"Br131–H132": 1.42}, "stiff_vibrations_per_cm": [2637], "bonded_neighbours_Å": {"Br131": "H132 1.42", "H132": "Br131 1.42"}, "bader_charges_e": {"Br131": -0.13, "H132": 0.13}, "homo_lumo_gap_eV": {"r²SCAN+rVV10": 6.8, "HSE06-D3(BJ)": 7.31}}, {"state": "the path's start", "is": "a minimum", "energy_eV": -0.6, "lengths_Å": {"W107–Br131": 2.95, "O125–H132": 1.6, "Br131–H132": 1.49, "O125–W118": 1.87}, "stiff_vibrations_per_cm": [1835, 2599], "bonded_neighbours_Å": {"W107": "O95 1.74, O101 1.84, O121 1.86, O105 1.93, O123 1.94, Br131 2.95", "W118": "O104 1.79, O124 1.83, O125 1.87, O119 1.97, O101 1.98, O100 2.07", "O125": "H130 1.03, W118 1.87", "Br131": "H132 1.49, W107 2.95", "H132": "Br131 1.49"}, "bader_charges_e": {"W107": 3.12, "W118": 3.19, "O125": -1.1, "Br131": -0.25, "H132": 0.31, "sum over the atoms from the gas": 0.06}, "gap_eV": {"r²SCAN+rVV10": 1.05, "HSE06-D3(BJ)": 1.7}, "dipole_e_Å": -0.12}, {"state": "the path's end", "is": "a minimum", "energy_eV": -0.81, "lengths_Å": {"W107–Br131": 2.68, "O125–H132": 1.02, "Br131–H132": 2.02, "O125–W118": 2.04}, "stiff_vibrations_per_cm": [1556, 2638, 2740], "bonded_neighbours_Å": {"W107": "O95 1.77, O123 1.82, O121 1.86, O105 1.92, O101 2.03, Br131 2.68", "W118": "O104 1.78, O101 1.80, O100 1.94, O124 1.95, O119 1.99, O125 2.04", "O125": "H130 1.02, H132 1.02, W118 2.04", "Br131": "W107 2.68", "H132": "O125 1.02"}, "bader_charges_e": {"W107": 3.1, "W118": 3.17, "O125": -1.2, "Br131": -0.52, "H132": 0.6}, "gap_eV": {"r²SCAN+rVV10": 0.82, "HSE06-D3(BJ)": 1.47}, "dipole_e_Å": -0.34}, {"state": "the surface after the step", "is": "a minimum", "lengths_Å": {"W107–Br131": 2.58}, "bonded_neighbours_Å": {"W107": "O95 1.78, O123 1.84, O121 1.85, O105 1.97, O101 1.99, Br131 2.58", "W118": "O104 1.81, O101 1.81, O124 1.95, O119 1.98, O100 2.08, Br129 2.39", "Br131": "W107 2.58"}, "bader_charges_e": {"W107": 3.08, "W118": 3.0, "Br131": -0.47}, "gap_eV": {"r²SCAN+rVV10": 0.81, "HSE06-D3(BJ)": 1.36}, "band_edges_from_the_vacuum_eV": {"r²SCAN+rVV10": {"highest_filled": -7.31, "lowest_empty": -6.5}, "HSE06-D3(BJ)": {"highest_filled": -7.74, "lowest_empty": -6.38}}, "dipole_e_Å": -0.13, "other_bonds_since_the_reactants": "W118–Br129 formed, and W109–Br129 parted"}, {"state": "the leaving gas", "is": "a molecule of H₂O", "lengths_Å": {"O125–H132": 0.96}, "stiff_vibrations_per_cm": [1641, 3810, 3912], "bonded_neighbours_Å": {"O125": "H132 0.96, H130 0.96", "H132": "O125 0.96"}, "bader_charges_e": {"O125": -1.13, "H132": 0.57}, "homo_lumo_gap_eV": {"r²SCAN+rVV10": 7.22, "HSE06-D3(BJ)": 7.97}}]}, "structures": {"about": "Positions in Å of the reacting groups and the atoms that hold them, with the vacuum along +z. The minima and saddles are r²SCAN+rVV10's. The slab is periodic in its plane, so two bonded atoms may be printed a cell apart.", "the path's start": "O95 9.06 6.10 17.74; O100 12.04 9.14 17.86; O101 10.90 7.28 19.44; O104 13.54 7.63 19.51; O105 10.54 4.65 19.62; W107 9.41 6.20 19.45; W118 12.17 8.73 19.88; O119 10.54 9.81 20.05; O121 8.31 7.63 19.90; O123 8.03 5.01 20.12; O124 13.18 10.24 20.05; O125 12.15 8.23 21.68; H130 12.95 7.67 22.00; Br131 9.83 6.33 22.36; H132 10.93 7.31 22.17", "the path's end": "O95 9.12 6.12 17.76; O100 12.05 9.19 17.81; O101 10.94 7.29 19.42; O104 13.58 7.66 19.47; O105 10.55 4.65 19.58; W107 9.29 6.10 19.52; W118 12.10 8.64 19.67; O119 10.56 9.84 20.04; O121 8.33 7.66 19.86; O123 7.94 4.99 20.01; O124 13.17 10.22 20.06; O125 12.12 8.22 21.67; H130 12.96 7.72 21.96; Br131 9.84 6.29 22.14; H132 11.33 7.64 21.96"}, "notes_on_the_results": {"doubts": ["The program warned of the lowest product in HSE06-D3(BJ) (dispersion reference change)."]}, "run_times": ["search for the lowest product with the learned potential PET-MAD and D3(BJ), 2 runs (130 to 132 atoms): 410 to 742 s each on 16 vCPUs (AMD EPYC, Intel Xeon).", "r²SCAN+rVV10 relaxation, with the learned potential PET-MAD choosing the steps, 18 runs (128 to 132 atoms): 125 to 2,303 s each on 16 vCPUs (AMD EPYC, Intel Xeon).", "r²SCAN+rVV10 single point, with a search for lower electronic states, 20 runs (128 to 132 atoms): 206 to 1,268 s each on 16 vCPUs (AMD EPYC, AMD EPYC 9R45, Intel Xeon, Intel Xeon 6975P-C).", "r²SCAN+rVV10 relaxation of a molecule in the DFT code, with the learned potential PET-MAD choosing the steps, 2 runs (2 to 3 atoms): 13 to 26 s each on 8 vCPUs (AMD EPYC, Intel Xeon).", "r²SCAN+rVV10 single point of a molecule in the DFT code, with a search for lower electronic states, 2 runs (2 to 3 atoms): 16 to 94 s each on 8 vCPUs (AMD EPYC, Intel Xeon).", "relaxations with the learned potential PET-MAD and D3(BJ), 2 runs (129 to 130 atoms): 341 to 351 s each on 8 vCPUs (AMD EPYC, Intel Xeon).", "search for the step's paths with the learned potential PET-MAD and D3(BJ) (132 atoms): 3,790 s on 16 vCPUs (AMD EPYC).", "starts for a second search with the learned potential PET-MAD and D3(BJ) (132 atoms): 375 s on 8 vCPUs (Intel Xeon).", "searches for saddles and their ends with a learned potential, and not DFT (132 atoms): 29 s on one shared H100.", "single points on a second search's paths with the learned potential PET-MAD and D3(BJ) (132 atoms): 351 s on 4 vCPUs (Intel Xeon).", "r²SCAN+rVV10 search for saddles and their ends in the DFT code, with the learned potential PET-MAD choosing the steps (132 atoms): 14,794 s on 16 vCPUs (Intel Xeon).", "first guesses at the step's saddles with the learned potential PET-MAD and D3(BJ) (132 atoms): 519 s on 16 vCPUs (Intel Xeon).", "relaxations with a learned potential, and not DFT (129 atoms): 36 s on one shared H100.", "checks of the proposed structures with the learned potential PET-MAD and D3(BJ) (132 atoms): 107 s on 8 vCPUs (AMD EPYC).", "rev-vdW-DF2 single point, with a search for lower electronic states, 2 runs (129 to 130 atoms): 251 to 269 s each on 16 vCPUs (AMD EPYC).", "RPBE single point, with a search for lower electronic states, 2 runs (129 to 130 atoms): 216 to 281 s each on 16 vCPUs (AMD EPYC).", "HSE06-D3(BJ) single point, with a search for lower electronic states, 2 runs (129 to 130 atoms): 33 to 37 s each on one H100.", "rev-vdW-DF2 single point of a molecule in the DFT code, with a search for lower electronic states, 2 runs (2 to 3 atoms): 11 to 12 s each on 8 vCPUs (AMD EPYC).", "RPBE single point of a molecule in the DFT code, with a search for lower electronic states, 2 runs (2 to 3 atoms): 6 to 7 s each on 8 vCPUs (AMD EPYC).", "HSE06-D3(BJ) single point of a molecule in the DFT code, with a search for lower electronic states, 2 runs (2 to 3 atoms): 13 to 20 s each on 8 vCPUs (AMD EPYC, Intel Xeon).", "rev-vdW-DF2 single points on 3 structures in the DFT code, with a search for lower electronic states (132 atoms): 787 s on 16 vCPUs (AMD EPYC).", "RPBE single points on 3 structures in the DFT code, with a search for lower electronic states (132 atoms): 741 s on 16 vCPUs (AMD EPYC).", "HSE06-D3(BJ) single points on 3 structures in the DFT code, with a search for lower electronic states (132 atoms): 102 s on one H100.", "r²SCAN+rVV10 force constants by finite differences in the DFT code, 4 runs (129 to 132 atoms): 1,552 to 2,643 s each on 16 vCPUs (AMD EPYC, Intel Xeon).", "r²SCAN+rVV10 force constants by finite differences in the DFT code, 2 runs (2 to 3 atoms): 20 to 61 s each on 8 vCPUs (AMD EPYC, Intel Xeon)."]}